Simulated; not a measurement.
{"formula": "TbIrIn", "space_group": "P-62m", "property": "orbital make-up of the electronic states", "method": {"name": "r²SCAN, with Löwdin's projections of the states", "program": "our DFT code", "known_error": "In our tests on 61 crystals, our DFT code and VASP agreed within 0.05 eV on a centre and 1 point on a share nine times in ten, but another choice of orbitals often changes a share by 10 to 60% of itself, and typically moves a centre by 0.1 eV, or by 0.3 for an early metal's d and 0.7 for a metal's p."}, "notes": ["Our DFT code projects the states on free atoms' orbitals, made orthogonal by Löwdin's method, and our own script averages over energy, so counts and shares are approximate.", "A shell's centre is the mean energy of the middle 80% of its filled states, over all its element's atoms, and its marks are the means around their 10% and 90% points. Its count includes its share of the bonds, so a formally empty shell has one too.", "Energies are from the Fermi level, and states are counted down to −12 eV, or −17 for Tb 5d, In 5s and In 5p. A shell may have gaps between its marks, so its centre is a mean and needn't be a level. Weight in a distant band can pull a mark far out, and the centre too.", "Densities of states are of both spins, and are converged to about 5%, except beside narrow peaks and in dips. Those at the Fermi level are averaged over about 0.1 eV, so beside a steep edge they take in its tail.", "The rest of the states lies in shells that aren't named, such as most elements' outer s, or in no orbital, as between the atoms. Most metals' empty p shells aren't projected on, so their neighbours' counts and shares take in part of that weight.", "The d shell of Tb is wide enough to take in part of the neighbours' states, so its weight in the filled states and at the Fermi level can be too high.", "These states are calculated without spin–orbit coupling, which would split In 5p and Ir 5d.", "The remaining notes are on the crystal's structure and ground state.", "Tb is calculated as trivalent, with its 4f electrons held in the core, so their moment and levels are left out. Its PAW file is pslibrary's, regenerated with an added f projector that was set by agreement with VASP.", "The ground state's values with spin–orbit coupling are our DFT code's without it, plus the changes that VASP finds in r²SCAN, since our DFT code can't add it with our PAW files that hold 4f electrons in the core."], "values": {"filled_shells": {"Tb 5d": {"electrons_per_atom": 2.1, "centre_eV": -2.64, "lower_mark_eV": -5.6, "upper_mark_eV": -0.4}, "Ir 5d": {"electrons_per_atom": 8.2, "centre_eV": -2.34, "lower_mark_eV": -3.6, "upper_mark_eV": -1.2}, "In 5s": {"electrons_per_atom": 1.1, "centre_eV": -6.11, "lower_mark_eV": -8.2, "upper_mark_eV": -2.0}, "In 5p": {"electrons_per_atom": 2.1, "centre_eV": -2.98, "lower_mark_eV": -6.0, "upper_mark_eV": -0.4}}, "states_at_the_fermi_level_per_eV_per_atom": 0.62, "mean_states_per_eV_per_atom_in_ranges_from_the_fermi_level": {"−1.5 to 0 eV": 0.57, "−0.3 to 0 eV": 0.61, "0 to 0.3 eV": 0.61, "0 to 1.5 eV": 0.51}, "shares_at_the_fermi_level_percent": {"Tb 5d": 34, "In 5p": 30, "Ir 5d": 25, "In 5s": 2, "the rest": 9}, "states_at_the_fermi_level_per_eV_per_atom_of_its_element": {"Tb 5d": 0.64, "Ir 5d": 0.46, "In 5s": 0.045, "In 5p": 0.55}}, "structure": {"cell": {"a": 7.461, "c": 3.969}, "sites": [["Tb", "3f", 0.4071, 0, 0], ["Ir", "1a", 0, 0, 0], ["Ir", "2d", "1/3", "2/3", 0.5], ["In", "3g", 0.7448, 0, 0.5]], "relaxed_in": "r²SCAN", "starting_structure": "a calculated one from the Materials Project"}, "ground_state": {"method": "r²SCAN", "program": "our DFT code", "energy_above_hull_meV_per_atom": 0, "magnetic_order_without_4f_moments": "none"}, "notes_on_the_results": {"notes": ["Within 1.5 eV of the Fermi level the density of states, per eV and atom and averaged over about 0.1 eV, is highest (1.11) at −1.40 eV. Within 1.5 eV of the Fermi level it is lowest (0.22) at +1.45 eV."]}, "run_times": {"this_property": ["Our DFT code, r²SCAN single point with density of states (9 atoms, 324 k-points, 1,700-point k-mesh for the density of states): 20 s on 16 vCPUs (AMD EPYC)."]}}